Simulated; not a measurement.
{"formula": "AlSn4Se6", "space_group": "P1", "property": "band gap", "method": {"name": "HSE06, without phonons or spin–orbit coupling, but for the values that name the coupling", "program": "dft", "known_error": "In our tests on 27 semiconductors to which it gave under 1 eV, HSE06 missed the measured gap by 0.2 eV on average."}, "notes": ["HSE06's band edges were sought on its k-mesh, at points where the ground state's bands lie at or near their edges, and where its own levels pointed to a narrower gap. So a place that symmetry doesn't fix is usually taken from those bands, and is only rough.", "The change that spin–orbit coupling makes to the gap is from HSE06 made self-consistent with it.", "In our tests on 16 gaps under 4 eV, HSE06 with the coupling was 0.2 eV narrower than measured on average, and it can be 1 eV narrower in an ionic crystal.", "Coordinates of k are in the reciprocal axes of the conventional cell."], "structure": {"cell": {"a": 7.156, "b": 9.18, "c": 11.856, "alpha": 77.67, "beta": 74.06, "gamma": 64.78}, "sites": [["Al", "1a", 0, 0, 0], ["Al", "1a", 0.4773, 0.5372, 0.5078], ["Sn", "1a", 0.0597, 0.5085, 0.4183], ["Sn", "1a", 0.1219, 0.7243, 0.7527], ["Sn", "1a", 0.4033, 0.393, 0.1041], ["Sn", "1a", 0.5072, 0.0178, 0.5462], ["Sn", "1a", 0.5255, 0.8532, 0.2652], ["Sn", "1a", 0.5485, 0.959, 0.9212], ["Sn", "1a", 0.7775, 0.3629, 0.7977], ["Sn", "1a", 0.8709, 0.1909, 0.3197], ["Se", "1a", 0.072, 0.0602, 0.7924], ["Se", "1a", 0.1975, 0.4617, 0.6228], ["Se", "1a", 0.2826, 0.1917, 0.2792], ["Se", "1a", 0.3154, 0.8266, 0.063], ["Se", "1a", 0.3032, 0.8249, 0.5345], ["Se", "1a", 0.426, 0.2667, 0.8993], ["Se", "1a", 0.5623, 0.5058, 0.3047], ["Se", "1a", 0.7119, 0.8178, 0.7318], ["Se", "1a", 0.796, 0.355, 0.566], ["Se", "1a", 0.8263, 0.8451, 0.3801], ["Se", "1a", 0.8358, 0.8093, 0.0463], ["Se", "1a", 0.8358, 0.2488, 0.0848]], "relaxed_in": "r²SCAN+rVV10", "starting_structure": "a calculated one from the Alexandria database"}, "values": {"band_gap_eV": 0.8, "gap_type": "indirect", "valence_top_at": "near k = (−0.1, 0.22, 0.02)", "conduction_bottom_at": "zone-boundary point k = (0, 0.5, 0)", "least_direct_gap_eV": 0.97, "least_direct_gap_at": "near k = (0, 0.33, 0.02)", "band_gap_with_spin_orbit_eV": 0.74, "least_direct_gap_with_spin_orbit_eV": 0.89}, "ground_state": {"method": "r²SCAN+rVV10", "program": "dft", "energy_above_hull_meV_per_atom": 100, "band_gap_eV": 0.48, "band_gap_with_spin_orbit_eV": 0.44, "magnetic_order": "none"}, "notes_on_the_results": {"notes": ["At their nearest, the two edges' k-points lie 0.20 Å⁻¹ apart."]}, "run_times": {"this_property": ["HSE06 single point with band energies, 2 runs (22 atoms): 69 s (8 k-points, bands at 3 k-points) and 2.4 min (18 k-points, bands at 8 k-points) on 32 vCPUs (Intel Xeon).", "HSE06+SOC single point with band energies (22 atoms, 8 k-points, bands at 3 k-points): 11 min on 32 vCPUs (Intel Xeon).", "Together these used 7.9 vCPU-hours."]}}